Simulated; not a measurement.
{"formula": "Ba3Cu2Ge4", "space_group": "C2/m", "property": "electric field gradients and quadrupole couplings", "method": {"name": "r²SCAN", "program": "dft", "known_error": "In our tests on 74 crystals, 83 quadrupole couplings of various elements lay typically 10% from the measured ones, and within 25% four times in five, though small ones can be far off."}, "notes": ["The gradients are for atoms at rest. Vzz is the tensor's principal value of largest size. A coupling is the size of eQVzz/h, for the isotope's tabulated quadrupole moment Q (Stone, IAEA, INDC(NDS)-0833, 2021). A site's number counts its element's sites in the structure's order."], "caution": "Some of these results are doubtful; see the notes after them.", "structure": {"cell": {"a": 12.491, "b": 4.272, "c": 8.974, "beta": 93}, "sites": [["Ba", "2a", 0, 0, 0], ["Ba", "4i", 0.3352, 0, 0.3358], ["Cu", "4i", 0.3914, 0, 0.7183], ["Ge", "4i", 0.0555, 0, 0.3861], ["Ge", "4i", 0.2818, 0, 0.9343]], "relaxed_in": "r²SCAN", "starting_structure": "a calculated one from the Alexandria database"}, "values": {"sites": {"Ba1": {"Vzz_1e21_V_per_m2": -5.36, "asymmetry": 0.08, "isotope": "137Ba", "quadrupole_coupling_size_MHz": 30.6, "highest_NQR_line_MHz": 15.3}, "Ba2": {"Vzz_1e21_V_per_m2": -7.18, "asymmetry": 0.45, "isotope": "137Ba", "quadrupole_coupling_size_MHz": 41.0, "highest_NQR_line_MHz": 21.2}, "Cu": {"Vzz_1e21_V_per_m2": 5.49, "asymmetry": 0.01, "Vzz_axis": "at 89° to its shortest bond (to Ge)", "isotope": "63Cu", "quadrupole_coupling_size_MHz": 29.2, "highest_NQR_line_MHz": 14.6}, "Ge1": {"Vzz_1e21_V_per_m2": 4.64, "asymmetry": 0.49, "isotope": "73Ge", "quadrupole_coupling_size_MHz": 22.0, "highest_NQR_line_MHz": 3.59}, "Ge2": {"Vzz_1e21_V_per_m2": 8.0, "asymmetry": 0.56, "isotope": "73Ge", "quadrupole_coupling_size_MHz": 37.9, "highest_NQR_line_MHz": 6.15}}}, "ground_state": {"method": "r²SCAN", "program": "dft", "energy_above_hull_meV_per_atom": 29, "magnetic_order": "none"}, "notes_on_the_results": {"notes": ["By Löwdin's projections, Cu's d orbitals hold 9.72 electrons, and dxy + dx²−y² − (dxz + dyz)/2 − dz² is −0.04, with z along the axis of Vzz. These counts move charge from anions to cations, so they compare only between sites with like neighbours, and to about 0.03 electron. A positive imbalance makes Vzz more positive, but uneven p orbitals, which aren't counted, often outweigh it.", "At Ba1, Ba2, Ge1 and Ge2, a coarser mesh of k-points may change the gradient by up to a quarter, or by 0.04 × 10²¹ V/m² where it is small."]}, "run_times": {"this_property": ["r²SCAN single point with electric field gradients, 2 runs (9 atoms): 23 s (750 k-points) and 63 s (1,764 k-points) on 16 vCPUs (AMD EPYC).", "r²SCAN single point (9 atoms, 384 k-points): 23 s on 16 vCPUs (Intel Xeon).", "Together these used 29 vCPU-minutes."]}}